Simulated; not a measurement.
{"series": "Core levels after adsorption of benzotriazole on amorphous SiO₂", "what_changes": "how the surface is ended", "about": "These values are gathered from the members' own records, and the series may have further members that aren't given here. A pair of members is compared in the methods that have both. The methods disagree on it if two put it in opposite orders, each by more than any stated margin, and it's otherwise too close to tell if one is within that margin. Signs are counted likewise. A percentage is null where the mean size is within the margin. Agreement between methods doesn't show that they're right.", "quantities": [{"quantity": "N 1s binding energy from the clean face's vacuum level, in eV", "methods_and_checks": ["Plane-wave PAW DFT in VASP 6.6.1, as the difference of total energies with and without a core hole, corrected on a surface for the hole's periodic images. Each functional takes the same structure, which r²SCAN+rVV10 in our DFT code relaxed, mostly from a learned potential's proposal. Each element's binding energies are tied to one measured line, so the functionals' agreement on their size shows little, and it's their changes between members that test them. The runs have a frozen core, and on our test molecules r²SCAN's 2p shifts of Al, Si, P and S were on average 6 to 7% larger than all-electron PySCF's, by up to 0.6 eV, and some metals' were off by as large a share or more. A small shift whose initial- and final-state parts nearly cancel can be off by a larger one. A member with unlike atoms of an element gives the sort that its note names. Unless the quantity names an element, that atom can be of another element from one member to the next, as the one that binds comes first. Outside metals each face has its own zero, its vacuum level, so a change of binding energy between faces includes that of their potentials, and spectra wouldn't show it as it stands. Members can differ in their site and coverage, and their own records have the known errors."], "members": [{"member": "amorphous SiO₂ with 4.1 Si–CH₃ per nm²", "note": "1s of N in benzotriazole (which has no bond to the surface), bonded to H, N and C; its sort is unchecked against measurements", "r²SCAN": 405.46, "HSE06": 405.47, "PBEsol": 405.44}, {"member": "amorphous SiO₂ with 4.1 OH per nm²", "note": "1s of N in benzotriazole (which has no bond to the surface), bonded to H, N and C; its sort is unchecked against measurements", "r²SCAN": 407.0, "HSE06": 407.06, "PBEsol": 406.99}, {"member": "dried amorphous SiO₂, with strained, exposed Si and 1.4 free OH per nm²", "note": "1s of N in benzotriazole, bonded to N and C, and to Si of the surface; its sort is unchecked against measurements", "r²SCAN": 407.56, "HSE06": 407.73, "PBEsol": 407.59}]}, {"quantity": "shift from free benzotriazole's N bonded to H, C and N, in eV", "methods_and_checks": ["Plane-wave PAW DFT in VASP 6.6.1, as the difference of total energies with and without a core hole, corrected on a surface for the hole's periodic images. Each functional takes the same structure, which r²SCAN+rVV10 in our DFT code relaxed, mostly from a learned potential's proposal. Each element's binding energies are tied to one measured line, so the functionals' agreement on their size shows little, and it's their changes between members that test them. The runs have a frozen core, and on our test molecules r²SCAN's 2p shifts of Al, Si, P and S were on average 6 to 7% larger than all-electron PySCF's, by up to 0.6 eV, and some metals' were off by as large a share or more. A small shift whose initial- and final-state parts nearly cancel can be off by a larger one. A member with unlike atoms of an element gives the sort that its note names. Unless the quantity names an element, that atom can be of another element from one member to the next, as the one that binds comes first. Outside metals each face has its own zero, its vacuum level, so a change of binding energy between faces includes that of their potentials, and spectra wouldn't show it as it stands. Members can differ in their site and coverage, and their own records have the known errors."], "members": [{"member": "amorphous SiO₂ with 4.1 Si–CH₃ per nm²", "note": "1s of N in benzotriazole (which has no bond to the surface), bonded to H, N and C; counted from free benzotriazole's N bonded to H, C and N; its sort is unchecked against measurements", "r²SCAN": -1.47, "HSE06": -1.51, "PBEsol": -1.54}, {"member": "amorphous SiO₂ with 4.1 OH per nm²", "note": "1s of N in benzotriazole (which has no bond to the surface), bonded to H, N and C; counted from free benzotriazole's N bonded to H, C and N; its sort is unchecked against measurements", "r²SCAN": 0.08, "HSE06": 0.09, "PBEsol": 0.01}, {"member": "dried amorphous SiO₂, with strained, exposed Si and 1.4 free OH per nm²", "note": "1s of N in benzotriazole, bonded to H, N and C; counted from free benzotriazole's N bonded to H, C and N; its own record has a doubt; its sort is unchecked against measurements. Its energy was slow to settle, probably as electrons drifted into a level that the hole pulls down, so every functional's value may include some or all of that transfer.", "r²SCAN": 1.8, "HSE06": 1.88, "PBEsol": 1.7}], "agreement": {"margin": 0.1, "all methods": {"on_each_member's_sign": {"agree": 2, "disagree": 0, "too_close_to_tell": 1}, "on_each_pair's_order": {"agree": 3, "disagree": 0}}, "HSE06 against r²SCAN": {"on_each_member's_sign": {"agree": 2, "disagree": 0, "too_close_to_tell": 1}, "on_each_pair's_order": {"agree": 3, "disagree": 0}, "mean_difference": 0.0167, "mean_absolute_difference_as_percent_of_the_mean_size": 3.9, "mean_absolute_difference_in_changes_between_members_as_percent_of_their_mean_size": 3.7}, "PBEsol against r²SCAN": {"on_each_member's_sign": {"agree": 2, "disagree": 0, "too_close_to_tell": 1}, "on_each_pair's_order": {"agree": 3, "disagree": 0}, "mean_difference": -0.08, "mean_absolute_difference_as_percent_of_the_mean_size": 7.2, "mean_absolute_difference_in_changes_between_members_as_percent_of_their_mean_size": 0.9}}}, {"quantity": "C 1s binding energy from the clean face's vacuum level, in eV", "methods_and_checks": ["Plane-wave PAW DFT in VASP 6.6.1, as the difference of total energies with and without a core hole, corrected on a surface for the hole's periodic images. Each functional takes the same structure, which r²SCAN+rVV10 in our DFT code relaxed, mostly from a learned potential's proposal. Each element's binding energies are tied to one measured line, so the functionals' agreement on their size shows little, and it's their changes between members that test them. The runs have a frozen core, and on our test molecules r²SCAN's 2p shifts of Al, Si, P and S were on average 6 to 7% larger than all-electron PySCF's, by up to 0.6 eV, and some metals' were off by as large a share or more. A small shift whose initial- and final-state parts nearly cancel can be off by a larger one. A member with unlike atoms of an element gives the sort that its note names. Unless the quantity names an element, that atom can be of another element from one member to the next, as the one that binds comes first. Outside metals each face has its own zero, its vacuum level, so a change of binding energy between faces includes that of their potentials, and spectra wouldn't show it as it stands. Members can differ in their site and coverage, and their own records have the known errors."], "members": [{"member": "amorphous SiO₂ with 4.1 Si–CH₃ per nm²", "note": "1s of C in benzotriazole (which has no bond to the surface), bonded to N and 2 C; the mean of 1 at 289.97 and 1 at 290.48 in r²SCAN; its sort is unchecked against measurements", "r²SCAN": 290.22, "HSE06": 290.28, "PBEsol": 290.26}, {"member": "amorphous SiO₂ with 4.1 OH per nm²", "note": "1s of C in benzotriazole (which has no bond to the surface), bonded to N and 2 C; the mean of 1 at 291.14 and 1 at 291.55 in r²SCAN; its sort is unchecked against measurements", "r²SCAN": 291.35, "HSE06": 291.41, "PBEsol": 291.39}, {"member": "dried amorphous SiO₂, with strained, exposed Si and 1.4 free OH per nm²", "note": "1s of C in benzotriazole, bonded to N and 2 C; the mean of 1 at 292.69 and 1 at 293.13 in r²SCAN; its sort is unchecked against measurements", "r²SCAN": 292.91, "HSE06": 293.03, "PBEsol": 292.93}], "agreement": {"margin": 0.1, "all methods": {"on_each_member's_sign": {"agree": 3, "disagree": 0}, "on_each_pair's_order": {"agree": 3, "disagree": 0}}, "HSE06 against r²SCAN": {"on_each_member's_sign": {"agree": 3, "disagree": 0}, "on_each_pair's_order": {"agree": 3, "disagree": 0}, "mean_difference": 0.08, "mean_absolute_difference_as_percent_of_the_mean_size": 0.0, "mean_absolute_difference_in_changes_between_members_as_percent_of_their_mean_size": 2.2}, "PBEsol against r²SCAN": {"on_each_member's_sign": {"agree": 3, "disagree": 0}, "on_each_pair's_order": {"agree": 3, "disagree": 0}, "mean_difference": 0.0333, "mean_absolute_difference_as_percent_of_the_mean_size": 0.0, "mean_absolute_difference_in_changes_between_members_as_percent_of_their_mean_size": 0.7}}}, {"quantity": "shift from free benzotriazole's C bonded to N and 2 C, in eV", "methods_and_checks": ["Plane-wave PAW DFT in VASP 6.6.1, as the difference of total energies with and without a core hole, corrected on a surface for the hole's periodic images. Each functional takes the same structure, which r²SCAN+rVV10 in our DFT code relaxed, mostly from a learned potential's proposal. Each element's binding energies are tied to one measured line, so the functionals' agreement on their size shows little, and it's their changes between members that test them. The runs have a frozen core, and on our test molecules r²SCAN's 2p shifts of Al, Si, P and S were on average 6 to 7% larger than all-electron PySCF's, by up to 0.6 eV, and some metals' were off by as large a share or more. A small shift whose initial- and final-state parts nearly cancel can be off by a larger one. A member with unlike atoms of an element gives the sort that its note names. Unless the quantity names an element, that atom can be of another element from one member to the next, as the one that binds comes first. Outside metals each face has its own zero, its vacuum level, so a change of binding energy between faces includes that of their potentials, and spectra wouldn't show it as it stands. Members can differ in their site and coverage, and their own records have the known errors."], "members": [{"member": "amorphous SiO₂ with 4.1 Si–CH₃ per nm²", "note": "1s of C in benzotriazole (which has no bond to the surface), bonded to N and 2 C; the mean of 1 at -1.20 and 1 at -1.32 in r²SCAN; counted from free benzotriazole's C bonded to N and 2 C (the one at 291.17 eV in r²SCAN, 1.38, 1.40 and 1.41 Å from its heavy neighbours) and free benzotriazole's C bonded to N and 2 C (the one at 291.79 eV in r²SCAN, 1.36, 1.39 and 1.41 Å from its heavy neighbours); its sort is unchecked against measurements", "r²SCAN": -1.26, "HSE06": -1.27, "PBEsol": -1.32}, {"member": "amorphous SiO₂ with 4.1 OH per nm²", "note": "1s of C in benzotriazole (which has no bond to the surface), bonded to N and 2 C; the mean of 1 at -0.03 and 1 at -0.24 in r²SCAN; counted from free benzotriazole's C bonded to N and 2 C (the one at 291.17 eV in r²SCAN, 1.38, 1.40 and 1.41 Å from its heavy neighbours) and free benzotriazole's C bonded to N and 2 C (the one at 291.79 eV in r²SCAN, 1.36, 1.39 and 1.41 Å from its heavy neighbours); its sort is unchecked against measurements", "r²SCAN": -0.13, "HSE06": -0.14, "PBEsol": -0.19}, {"member": "dried amorphous SiO₂, with strained, exposed Si and 1.4 free OH per nm²", "note": "1s of C in benzotriazole, bonded to N and 2 C; the mean of 1 at 1.52 and 1 at 1.33 in r²SCAN; counted from free benzotriazole's C bonded to N and 2 C (the one at 291.17 eV in r²SCAN, 1.38, 1.40 and 1.41 Å from its heavy neighbours) and free benzotriazole's C bonded to N and 2 C (the one at 291.79 eV in r²SCAN, 1.36, 1.39 and 1.41 Å from its heavy neighbours); its sort is unchecked against measurements", "r²SCAN": 1.43, "HSE06": 1.47, "PBEsol": 1.35}], "agreement": {"margin": 0.1, "all methods": {"on_each_member's_sign": {"agree": 3, "disagree": 0}, "on_each_pair's_order": {"agree": 3, "disagree": 0}}, "HSE06 against r²SCAN": {"on_each_member's_sign": {"agree": 3, "disagree": 0}, "on_each_pair's_order": {"agree": 3, "disagree": 0}, "mean_difference": 0.00667, "mean_absolute_difference_as_percent_of_the_mean_size": 2.1, "mean_absolute_difference_in_changes_between_members_as_percent_of_their_mean_size": 1.9}, "PBEsol against r²SCAN": {"on_each_member's_sign": {"agree": 3, "disagree": 0}, "on_each_pair's_order": {"agree": 3, "disagree": 0}, "mean_difference": -0.0667, "mean_absolute_difference_as_percent_of_the_mean_size": 7.1, "mean_absolute_difference_in_changes_between_members_as_percent_of_their_mean_size": 0.7}}}, {"quantity": "shift from free benzotriazole's N bonded to 2 N, in eV", "methods_and_checks": ["Plane-wave PAW DFT in VASP 6.6.1, as the difference of total energies with and without a core hole, corrected on a surface for the hole's periodic images. Each functional takes the same structure, which r²SCAN+rVV10 in our DFT code relaxed, mostly from a learned potential's proposal. Each element's binding energies are tied to one measured line, so the functionals' agreement on their size shows little, and it's their changes between members that test them. The runs have a frozen core, and on our test molecules r²SCAN's 2p shifts of Al, Si, P and S were on average 6 to 7% larger than all-electron PySCF's, by up to 0.6 eV, and some metals' were off by as large a share or more. A small shift whose initial- and final-state parts nearly cancel can be off by a larger one. A member with unlike atoms of an element gives the sort that its note names. Unless the quantity names an element, that atom can be of another element from one member to the next, as the one that binds comes first. Outside metals each face has its own zero, its vacuum level, so a change of binding energy between faces includes that of their potentials, and spectra wouldn't show it as it stands. Members can differ in their site and coverage, and their own records have the known errors."], "members": [{"member": "amorphous SiO₂ with 4.1 Si–CH₃ per nm²", "note": "1s of N in benzotriazole (which has no bond to the surface), bonded to 2 N; counted from free benzotriazole's N bonded to 2 N; its sort is unchecked against measurements", "r²SCAN": -1.27, "HSE06": -1.28, "PBEsol": -1.33}, {"member": "amorphous SiO₂ with 4.1 OH per nm²", "note": "1s of N in benzotriazole (which has no bond to the surface), bonded to 2 N; counted from free benzotriazole's N bonded to 2 N; its sort is unchecked against measurements", "r²SCAN": 0.21, "HSE06": 0.19, "PBEsol": 0.17}, {"member": "dried amorphous SiO₂, with strained, exposed Si and 1.4 free OH per nm²", "note": "1s of N in benzotriazole, bonded to 2 N; counted from free benzotriazole's N bonded to 2 N; its own record has a doubt; its sort is unchecked against measurements. Its energy was slow to settle, probably as electrons drifted into a level that the hole pulls down, so every functional's value may include some or all of that transfer.", "r²SCAN": 1.67, "HSE06": 1.76, "PBEsol": 1.58}], "agreement": {"margin": 0.1, "all methods": {"on_each_member's_sign": {"agree": 3, "disagree": 0}, "on_each_pair's_order": {"agree": 3, "disagree": 0}}, "HSE06 against r²SCAN": {"on_each_member's_sign": {"agree": 3, "disagree": 0}, "on_each_pair's_order": {"agree": 3, "disagree": 0}, "mean_difference": 0.02, "mean_absolute_difference_as_percent_of_the_mean_size": 3.8, "mean_absolute_difference_in_changes_between_members_as_percent_of_their_mean_size": 3.7}, "PBEsol against r²SCAN": {"on_each_member's_sign": {"agree": 3, "disagree": 0}, "on_each_pair's_order": {"agree": 3, "disagree": 0}, "mean_difference": -0.0633, "mean_absolute_difference_as_percent_of_the_mean_size": 6.0, "mean_absolute_difference_in_changes_between_members_as_percent_of_their_mean_size": 1.7}}}, {"quantity": "shift from free benzotriazole's N bonded to N and C, in eV", "methods_and_checks": ["Plane-wave PAW DFT in VASP 6.6.1, as the difference of total energies with and without a core hole, corrected on a surface for the hole's periodic images. Each functional takes the same structure, which r²SCAN+rVV10 in our DFT code relaxed, mostly from a learned potential's proposal. Each element's binding energies are tied to one measured line, so the functionals' agreement on their size shows little, and it's their changes between members that test them. The runs have a frozen core, and on our test molecules r²SCAN's 2p shifts of Al, Si, P and S were on average 6 to 7% larger than all-electron PySCF's, by up to 0.6 eV, and some metals' were off by as large a share or more. A small shift whose initial- and final-state parts nearly cancel can be off by a larger one. A member with unlike atoms of an element gives the sort that its note names. Unless the quantity names an element, that atom can be of another element from one member to the next, as the one that binds comes first. Outside metals each face has its own zero, its vacuum level, so a change of binding energy between faces includes that of their potentials, and spectra wouldn't show it as it stands. Members can differ in their site and coverage, and their own records have the known errors."], "members": [{"member": "amorphous SiO₂ with 4.1 Si–CH₃ per nm²", "note": "1s of N in benzotriazole (which has no bond to the surface), bonded to N and C; counted from free benzotriazole's N bonded to N and C; its sort is unchecked against measurements", "r²SCAN": -1.26, "HSE06": -1.27, "PBEsol": -1.32}, {"member": "amorphous SiO₂ with 4.1 OH per nm²", "note": "1s of N in benzotriazole (which has no bond to the surface), bonded to N and C; counted from free benzotriazole's N bonded to N and C; its sort is unchecked against measurements", "r²SCAN": 0.3, "HSE06": 0.28, "PBEsol": 0.27}, {"member": "dried amorphous SiO₂, with strained, exposed Si and 1.4 free OH per nm²", "note": "1s of N in benzotriazole, bonded to N and C, and to Si of the surface; counted from free benzotriazole's N bonded to N and C; its sort is unchecked against measurements", "r²SCAN": 2.38, "HSE06": 2.42, "PBEsol": 2.33}], "agreement": {"margin": 0.1, "all methods": {"on_each_member's_sign": {"agree": 3, "disagree": 0}, "on_each_pair's_order": {"agree": 3, "disagree": 0}}, "HSE06 against r²SCAN": {"on_each_member's_sign": {"agree": 3, "disagree": 0}, "on_each_pair's_order": {"agree": 3, "disagree": 0}, "mean_difference": 0.00333, "mean_absolute_difference_as_percent_of_the_mean_size": 1.8, "mean_absolute_difference_in_changes_between_members_as_percent_of_their_mean_size": 1.6}, "PBEsol against r²SCAN": {"on_each_member's_sign": {"agree": 3, "disagree": 0}, "on_each_pair's_order": {"agree": 3, "disagree": 0}, "mean_difference": -0.0467, "mean_absolute_difference_as_percent_of_the_mean_size": 3.6, "mean_absolute_difference_in_changes_between_members_as_percent_of_their_mean_size": 0.8}}}, {"quantity": "shift from free benzotriazole's C bonded to H and 2 C, in eV", "methods_and_checks": ["Plane-wave PAW DFT in VASP 6.6.1, as the difference of total energies with and without a core hole, corrected on a surface for the hole's periodic images. Each functional takes the same structure, which r²SCAN+rVV10 in our DFT code relaxed, mostly from a learned potential's proposal. Each element's binding energies are tied to one measured line, so the functionals' agreement on their size shows little, and it's their changes between members that test them. The runs have a frozen core, and on our test molecules r²SCAN's 2p shifts of Al, Si, P and S were on average 6 to 7% larger than all-electron PySCF's, by up to 0.6 eV, and some metals' were off by as large a share or more. A small shift whose initial- and final-state parts nearly cancel can be off by a larger one. A member with unlike atoms of an element gives the sort that its note names. Unless the quantity names an element, that atom can be of another element from one member to the next, as the one that binds comes first. Outside metals each face has its own zero, its vacuum level, so a change of binding energy between faces includes that of their potentials, and spectra wouldn't show it as it stands. Members can differ in their site and coverage, and their own records have the known errors."], "members": [{"member": "amorphous SiO₂ with 4.1 Si–CH₃ per nm²", "note": "1s of C in benzotriazole (which has no bond to the surface), bonded to H and 2 C; counted from free benzotriazole's C bonded to H and 2 C (the mean of 4 such atoms, at 290.61 eV in r²SCAN, which lie from 290.48 to 290.77); its sort is unchecked against measurements", "r²SCAN": -1.31, "HSE06": -1.31, "PBEsol": -1.37}, {"member": "amorphous SiO₂ with 4.1 OH per nm²", "note": "1s of C in benzotriazole (which has no bond to the surface), bonded to H and 2 C; counted from free benzotriazole's C bonded to H and 2 C (the mean of 4 such atoms, at 290.61 eV in r²SCAN, which lie from 290.48 to 290.77); its sort is unchecked against measurements", "r²SCAN": -0.56, "HSE06": -0.57, "PBEsol": -0.63}, {"member": "dried amorphous SiO₂, with strained, exposed Si and 1.4 free OH per nm²", "note": "1s of C in benzotriazole, bonded to H and 2 C; counted from free benzotriazole's C bonded to H and 2 C (the mean of 4 such atoms, at 290.61 eV in r²SCAN, which lie from 290.48 to 290.77); its sort is unchecked against measurements", "r²SCAN": 0.76, "HSE06": 0.78, "PBEsol": 0.71}], "agreement": {"margin": 0.1, "all methods": {"on_each_member's_sign": {"agree": 3, "disagree": 0}, "on_each_pair's_order": {"agree": 3, "disagree": 0}}, "HSE06 against r²SCAN": {"on_each_member's_sign": {"agree": 3, "disagree": 0}, "on_each_pair's_order": {"agree": 3, "disagree": 0}, "mean_difference": 0.00333, "mean_absolute_difference_as_percent_of_the_mean_size": 1.1, "mean_absolute_difference_in_changes_between_members_as_percent_of_their_mean_size": 1.4}, "PBEsol against r²SCAN": {"on_each_member's_sign": {"agree": 3, "disagree": 0}, "on_each_pair's_order": {"agree": 3, "disagree": 0}, "mean_difference": -0.06, "mean_absolute_difference_as_percent_of_the_mean_size": 6.8, "mean_absolute_difference_in_changes_between_members_as_percent_of_their_mean_size": 1.0}}}]}